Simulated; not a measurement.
{"property": "energy of a planar fault", "host": "TiAl", "host_structure": "L1₀", "fault": "complex stacking fault on (1 1 1), with a shift of 1/6[-2 1 1]", "series": ["The complex stacking fault on (1 1 1), with a shift of 1/6[-2 1 1] in L1₀ crystals", "Planar faults in L1₀ TiAl"], "definition": "The energy is the excess over the perfect crystal, for each unit of the fault's area.", "method": "r²SCAN, with plane waves and PAW, in a periodic cell of 20 atoms with no vacuum, and one fault in its 23 Å. The learned potential PET-MAD relaxed 4 shaken starts, and 4 in cells doubled in the plane. r²SCAN relaxed the ideal structure, the potential's lowest and a shake of the best, with the atoms and the cell's third vector free. No atom was added or removed. The plane waves faded out smoothly about a cutoff of 360 eV, with Gaussian smearing of 0.2 eV, and energies are taken to zero width. It was relaxed on 15×8×2 (generalised) k-points, and its energy is on 29×17×4 (generalised). The DFT code's search for lower electronic states ran on each final structure, and included magnetic ones. PBEsol, RPBE and LDA repeated it as single points on r²SCAN's structures, at 330, 330 and 330 eV. The structures were scaled by 0.994 for PBEsol, 1.012 for RPBE and 0.984 for LDA, which brings the pure host to that functional's own volume. There is no spin–orbit coupling, and no vibration or temperature. Neighbours are listed out to 3.43 Å, or to 1.22 times the nearest one's distance if that is more.", "known_errors": "This method missed its check against measurements. On 15 faults in eight ordered metals the median error was 41% (57 mJ/m²), 13 were too high, seven of them twofold or more, and only 52 of 75 pairs were in the right order. Cells half as long again moved 14 faults' energies by 1.2 mJ/m² (0.5%) on average, and at most by 9 (2.5%). A search with about three times the starts changed none of 19 boundaries drawn at random. A metal's expansion is an estimate, corrected by the finer mesh's stress and a guessed stiffness, and can differ by 0.05 Å from its relaxed structure's.", "fault_energy_mJ_per_m2": {"r2SCAN": 393, "PBEsol": 346, "RPBE": 333, "LDA": 370}, "agreement": "The methods agree on the sign. They span 60, or 17% of their mean size.", "at_the_fault_r2SCAN": {"energy_for_each_cell_of_the_plane_meV": 340.6, "area_of_that_cell_ang2": 13.9, "on_the_coarser_mesh_mJ_per_m2": 392, "expansion_along_the_normal_ang": -0.02, "nearest_inequivalent_atoms": [{"element": "Al", "height_ang": -3.48, "neighbours_ang": "1 Al at 2.793, 3 Al at 2.813, 2 Ti at 2.821, 2 Ti at 2.829, 2 Ti at 2.846, 2 Ti at 2.865", "bader_charge_e": -0.73}, {"element": "Ti", "height_ang": -3.44, "neighbours_ang": "3 Ti at 2.812, 4 Al at 2.820, 1 Ti at 2.830, 4 Al at 2.863", "bader_charge_e": 0.75}, {"element": "Al", "height_ang": -1.16, "neighbours_ang": "2 Al at 2.788, 2 Ti at 2.801, 3 Al at 2.813, 2 Ti at 2.819, 2 Ti at 2.885, 1 Ti at 2.967", "bader_charge_e": -0.67}, {"element": "Ti", "height_ang": -1.15, "neighbours_ang": "2 Ti at 2.762, 2 Al at 2.801, 2 Ti at 2.812, 1 Ti at 2.830, 2 Al at 2.846, 2 Al at 2.885, 1 Al at 2.967", "bader_charge_e": 0.64}]}, "starts_on_the_coarser_mesh_r2SCAN": [{"start": "the ideal structure", "atoms": 20, "energy_mJ_per_m2": 392, "sideways_move_from_the_ideal_ang": 0.15, "ended": "as the one given"}, {"start": "the potential's lowest", "atoms": 20, "energy_mJ_per_m2": 392, "sideways_move_from_the_ideal_ang": 0.15}, {"start": "a shake of the best", "atoms": 20, "energy_mJ_per_m2": 392, "sideways_move_from_the_ideal_ang": 0.15}], "perfect_crystal_r2SCAN": {"space_group": "P4/mmm (123)", "unstrained_cell_to_which_the_indices_refer": {"a_ang": 3.977, "b_ang": 3.977, "c_ang": 4.062, "alpha": 90.0, "beta": 90.0, "gamma": 90.0}, "bulk_modulus_at_fixed_shape_and_sites_GPa": 121, "atoms": [{"element": "Ti", "neighbours_ang": "4 Ti at 2.812, 8 Al at 2.843", "bader_charge_e": 0.76}, {"element": "Al", "neighbours_ang": "4 Al at 2.812, 8 Ti at 2.843", "bader_charge_e": -0.76}]}, "structure_r2SCAN": {"space_group": "C2/m (12)", "cell_ang": [[2.812, 0.0, 0.0], [0.0, 4.941, 0.0], [-1.406, -0.213, 23.109]], "atoms_ang": ["Ti 0.000 3.266 1.165", "Al 1.406 0.795 1.163", "Ti 0.000 1.662 3.476", "Al 1.406 4.133 3.475", "Ti 0.000 0.062 5.784", "Al 1.406 2.539 5.790", "Ti 0.000 3.432 8.116", "Al 1.406 0.936 8.078", "Ti 0.000 1.771 10.407", "Al 1.406 4.290 10.403", "Ti 1.406 1.208 12.716", "Al 0.000 3.630 12.719", "Ti 1.406 4.488 15.007", "Al 0.000 2.042 15.045", "Ti 1.406 2.917 17.338", "Al 0.000 0.440 17.333", "Ti 1.406 1.317 19.647", "Al 0.000 3.786 19.648", "Ti 1.406 4.654 21.958", "Al 0.000 2.184 21.960"]}, "notes_on_the_results": {"doubts": ["For 1 of the structures r²SCAN's search found a state with moments on most atoms of an element, of up to 0.6 μB, and up to 0.7 meV an atom lower. The host isn't a magnet, so that was taken as the functional's error, and the state without spin is given."]}, "run_times": ["r²SCAN relaxation of the perfect crystal, in the DFT code (2 atoms): 26 s on 8 vCPUs (AMD EPYC).", "a search of a boundary's structures on the learned potential PET-MAD (20 atoms): 39 s on 16 vCPUs (AMD EPYC).", "r²SCAN relaxation of a fault, with single points of it and of the perfect crystal, in the DFT code (20 atoms): 1,836 s on 16 vCPUs (AMD EPYC).", "PBEsol search for the perfect crystal's volume, in the DFT code (2 atoms): 9 s on 8 vCPUs (AMD EPYC).", "PBEsol single points on r²SCAN's structures, in the DFT code (20 atoms): 121 s on 16 vCPUs (AMD EPYC).", "RPBE search for the perfect crystal's volume, in the DFT code (2 atoms): 12 s on 8 vCPUs (AMD EPYC).", "RPBE single points on r²SCAN's structures, in the DFT code (20 atoms): 121 s on 16 vCPUs (AMD EPYC).", "LDA search for the perfect crystal's volume, in the DFT code (2 atoms): 6 s on 8 vCPUs (AMD EPYC).", "LDA single points on r²SCAN's structures, in the DFT code (20 atoms): 108 s on 16 vCPUs (AMD EPYC)."]}